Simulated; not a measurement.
{"formula": "U2FeAl20", "space_group": "I-42m", "property": "electric field gradients and quadrupole couplings", "method": {"name": "r²SCAN", "program": "dft", "known_error": "In our tests on 74 crystals, none a known magnet or with a U, 83 quadrupole couplings lay typically 10% from the measured ones, but small ones can be far off, and in four salts with nearly degenerate d orbitals Fe's Mössbauer splittings were mostly 1.6 to 3 times too large."}, "notes": ["The gradients are for atoms at rest. Vzz is the tensor's principal value of largest size. A coupling is the size of eQVzz/h, for the isotope's tabulated quadrupole moment Q (Stone, IAEA, INDC(NDS)-0833, 2021). A site's number counts its element's sites in the structure's order.", "Spin–orbit coupling is left out, which can move the gradients at and beside U. In our tests it moved some heavy elements' by next to nothing, and Bi's in Bi₂Se₃ by over half.", "The gradients are those of the magnetic state, whose order, uneven filling of the orbitals or slight distortion can give a site a gradient or an asymmetry that the structure's symmetry forbids. Where it makes a site's atoms differ, the largest is given. An NQR line leaves out the hyperfine field of that order, which would split it.", "The remaining notes are on the crystal's structure and ground state.", "r²SCAN puts the magnetic metals Cr, Fe and Co too low in energy beside many of their compounds, so one that has been made can seem unstable, most of all where that element is among its competing phases.", "A partly filled 5f shell has several states in r²SCAN, and a calculation can end in one that is up to 0.1 eV per atom above the lowest, with another gap and another ranking of the magnetic orders. In our tests, r²SCAN's volumes for metals with moments on uranium ran from 4% too small to 7% too large.", "DFT can miss strong correlation in the 5f bands of uranium, so the real states at the Fermi level may be quite different.", "r²SCAN can give a metal moments that are too large, or that the real one lacks, and can choose the wrong order."], "caution": "Some of these results are doubtful; see the notes after them.", "values": {"sites": {"U": {"Vzz_1e21_V_per_m2": null}, "Fe": {"Vzz_1e21_V_per_m2": 2.87, "asymmetry": 0.17}, "Al1": {"Vzz_1e21_V_per_m2": -3.38, "asymmetry": 0.0, "Vzz_axis": "along c (towards a neighbouring Fe)", "isotope": "27Al", "quadrupole_coupling_size_MHz": 12.0, "highest_NQR_line_MHz": 3.6}, "Al2": {"Vzz_1e21_V_per_m2": -3.78, "asymmetry": 0.16, "Vzz_axis": "at right angles to c (towards a neighbouring U)", "isotope": "27Al", "quadrupole_coupling_size_MHz": 13.4, "highest_NQR_line_MHz": 4.0}, "Al3": {"Vzz_1e21_V_per_m2": 1.81, "asymmetry": 0.48, "Vzz_axis": "at 67° to its shortest bond (to Al)", "isotope": "27Al", "quadrupole_coupling_size_MHz": 6.4, "highest_NQR_line_MHz": 1.84}, "Al4": {"Vzz_1e21_V_per_m2": 1.22, "asymmetry": 0.61, "Vzz_axis": "at 61° to its shortest bond (to Al)", "isotope": "27Al", "quadrupole_coupling_size_MHz": 4.33, "highest_NQR_line_MHz": 1.22}, "Al5": {"Vzz_1e21_V_per_m2": 3.01, "asymmetry": 0.92, "Vzz_axis": "at 83° to its shortest bond (to Al)", "isotope": "27Al", "quadrupole_coupling_size_MHz": 10.7, "highest_NQR_line_MHz": 2.86}, "Al6": {"Vzz_1e21_V_per_m2": -3.1, "asymmetry": 0.29, "Vzz_axis": "towards a neighbouring Fe", "isotope": "27Al", "quadrupole_coupling_size_MHz": 11.0, "highest_NQR_line_MHz": 3.25}, "Al7": {"Vzz_1e21_V_per_m2": -3.19, "asymmetry": 0.23, "Vzz_axis": "towards a neighbouring Fe", "isotope": "27Al", "quadrupole_coupling_size_MHz": 11.3, "highest_NQR_line_MHz": 3.36}, "Al8": {"Vzz_1e21_V_per_m2": -1.82, "asymmetry": 0.16, "Vzz_axis": "at 29° to its shortest bond (to Al)", "isotope": "27Al", "quadrupole_coupling_size_MHz": 6.47, "highest_NQR_line_MHz": 1.93}}}, "structure": {"cell": {"a": 12.59, "c": 10.115}, "sites": [["U", "8i", 0.1649, 0.1649, 0.2511], ["Fe", "4c", 0, 0.5, 0], ["Al", "4d", 0, 0.5, 0.25], ["Al", "4e", 0, 0, 0.2663], ["Al", "8f", 0.1513, 0, 0], ["Al", "8g", 0.1538, 0, 0.5], ["Al", "8i", 0.2276, 0.2276, 0.523], ["Al", "16j", 0.0705, 0.3422, 0.392], ["Al", "16j", 0.0709, 0.341, 0.1058], ["Al", "16j", 0.0886, 0.2375, 0.7531]], "relaxed_in": "r²SCAN", "starting_structure": "a calculated one from the Materials Project"}, "ground_state": {"method": "r²SCAN", "program": "dft", "energy_above_hull_meV_per_atom": 51, "magnetic_order": "antiferromagnetic"}, "notes_on_the_results": {"notes": ["In 10²¹ V/m², Vzz comes out as −8.54 (asymmetry 0.73) at U. That isn't given as a value, since the f shell may be partly filled, and this calculation can't be relied on for which of its orbitals are filled.", "By Löwdin's projections, Al1's p orbital along the axis of Vzz holds 0.83 electrons, and the two across it 0.68 each on average; Al2's p orbital along the axis of Vzz holds 0.72 electrons, and the two across it 0.55 each on average; Al7's p orbital along the axis of Vzz holds 0.79 electrons, and the two across it 0.66 each on average. These counts move charge from anions to cations, so they compare only between sites with like neighbours, and to about 0.03 electron. In our tests an imbalance of under 0.2 electron followed the gradient poorly.", "At Fe, a coarser mesh of k-points may change the gradient by up to a quarter, or by 0.04 × 10²¹ V/m² where it is small.", "Where the asymmetry is near 1, Vzz's sign and axis say little.", "The remaining notes are on the crystal's structure and ground state.", "The ground state's moments on uranium are the spins alone, without the orbital moments that spin–orbit coupling brings. The real moments on uranium, and their order, may be quite different, and in many such metals they vanish."]}, "run_times": {"this_property": ["r²SCAN single point with electric field gradients, 2 runs (46 atoms, spin-polarised): 2.0 min (4×4×4 k-mesh) and 3.8 min (5×5×5 k-mesh) on 16 vCPUs (AMD EPYC).", "r²SCAN single point (46 atoms, 5×5×5 k-mesh, spin-polarised): 2.8 min on 16 vCPUs (AMD EPYC).", "Together these used 2.3 vCPU-hours."]}}